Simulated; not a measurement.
{"formula": "K4Ac3PaSe8", "space_group": "R-3m", "property": "relaxed structure and formation energy", "method": {"name": "r²SCAN+rVV10", "program": "dft", "known_error": "On compounds of Pa to Cm in our tests, with or without rVV10, it missed over 50 measured formation enthalpies by 0.07 to 0.08 eV per atom and 147 volumes by 2.2% on average."}, "notes": ["A learned potential took the relaxation's first steps, and DFT finished it. No distortion of lower symmetry was looked for, except any that an order of spins or orbitals brings, so the crystal may be unstable against one.", "The values with spin–orbit coupling rest on a further run, with no atom moved and the spins started along c. All the others leave it out. With Pa to Cm we haven't tested the coupling's effect on the formation energy against measurement, and it can differ much between functionals and between programs.", "The hull is built from a list of measured and predicted phases of these elements, in the same method. Most of those were relaxed by a learned potential and then loosely by DFT, which in a few left the potential's cell as it was.", "In our tests the cohesive energies of Th to Cm missed by up to 1 eV per atom.", "The states at the Fermi level are averaged over about 0.1 eV.", "A label such as K1 counts that element's sites, in the structure's order.", "The formation energy is relative to bcc K, fcc Ac, tetragonal Pa and trigonal Se.", "Our list of phases has no other structure of this formula, so none was compared.", "Few compounds of Pa have been made, so a missing competing phase is likelier than usual.", "A partly filled 5f shell has several states in r²SCAN, and a calculation can end in one that is up to 0.1 eV per atom above the lowest, with another gap and another ranking of the magnetic orders.", "The moments on protactinium are the spins alone, without the orbital moment, which opposes the spin and is usually as large or larger. The real moments on protactinium, and their order, may be quite different, or they may vanish.", "Actinium and protactinium have no stable isotopes, so this crystal is radioactive.", "r²SCAN+rVV10 can give a metal moments that are too large, or that the real one lacks, and can choose the wrong order."], "caution": "Some of these results are doubtful; see the notes after them.", "structure": {"cell": {"a": 8.96, "c": 22.72}, "sites": [["K", "3a", 0, 0, 0], ["K", "9e", 0.5, 0, 0], ["Ac", "9d", 0.5, 0, 0.5], ["Pa", "3b", 0, 0, 0.5], ["Se", "6c", 0, 0, 0.2423], ["Se", "18h", 0.1594, 0.8406, 0.5729]], "relaxed_in": "r²SCAN+rVV10", "before_relaxation": {"source": "a calculated one from the Alexandria database", "space_group": "R-3m", "cell": {"a": 8.994, "c": 23.201}, "sites": [["K", "3a", 0, 0, 0], ["K", "9e", 0.5, 0, 0], ["Ac", "9d", 0.5, 0, 0.5], ["Pa", "3b", 0, 0, 0.5], ["Se", "6c", 0, 0, 0.2412], ["Se", "18h", 0.158, 0.842, 0.5713]]}}, "values": {"formation_energy_eV_per_atom": -1.938, "energy_above_hull_meV_per_atom": 30, "cohesive_energy_eV_per_atom": 4.67, "band_gap_eV": 0.0, "states_at_fermi_level_per_eV_per_atom": 0.26, "unenhanced_sommerfeld_coefficient_mJ_per_K2_per_mol_of_atoms": 0.62, "density_g_per_cm3": 5.36, "volume_Å3_per_atom": 32.91, "magnetic_order": "antiferromagnetic", "kind_of_order_is_decided_in_this_method": false, "net_moment_μB_per_formula_unit": 0.0, "formation_energy_with_spin_orbit_eV_per_atom": -1.932, "band_gap_with_spin_orbit_eV": 0.0, "states_at_fermi_level_with_spin_orbit_per_eV_per_atom": 0.32, "dimensions_of_bonding": 3, "is_polar": false, "nearest_neighbours_Å": {"Pa–Se": 2.98, "Ac–Se": 3.1, "K–Se": 3.31}, "neighbours": {"K1": "6 Se at 3.44 Å [KSe₆ octahedron, angles 86 to 94°]", "K2": "6 Se at 3.31 Å [KSe₆ octahedron, angles 81 to 99°]", "Ac": "6 Se (2 at 3.10 and 4 at 3.12 Å) [AcSe₆ octahedron, angles 83 to 97°]", "Pa": "6 Se at 2.98 Å [PaSe₆ octahedron]", "Se1": "3 Ac at 3.10 Å and 3 K at 3.31 Å", "Se2": "1 Pa at 2.98 Å, 2 Ac at 3.12 Å and 3 K (2 at 3.31 and 1 at 3.44 Å)"}, "lowest_mixture_of_other_formulas": [{"formula": "KAcSe2", "space_group": "R-3m", "share_of_atoms": 0.75, "formation_energy_eV_per_atom": -2.096, "structure_is_by_analogy": true}, {"formula": "K2PaSe3", "space_group": "C2/m", "share_of_atoms": 0.188, "formation_energy_eV_per_atom": -1.662, "structure_is_from": "Alexandria"}, {"formula": "PaSe", "space_group": "C2/m", "share_of_atoms": 0.062, "formation_energy_eV_per_atom": -1.358, "structure_is_by_analogy": true}], "energy_above_that_mixture_meV_per_atom": 30}, "notes_on_the_results": {"notes": ["Through its 6 Se, Ac shares edges with 4 Ac and 2 Pa. Through its 6 Se, Pa shares edges with 6 Ac. That count leaves out K.", "The magnetic order is undecided, since the lowest states are too close to rank with confidence.", "The starting structure's symmetry leaves electrons in a partly filled degenerate level, so strains that split it were tried too, and led to this state.", "Spin–orbit coupling, which the search of orders leaves out, splits an f shell's levels by itself, so the real crystal may gain nothing by distorting.", "Its Fermi level lies about 0.5 eV above a gap of about 2.4 eV, with 4 electrons between them for every 32 atoms. r²SCAN puts the filled 5f levels of protactinium too high and the empty ones too low, which can close a gap."]}, "run_times": {"relaxation_and_ground_state": ["The learned potential PET-MAD, first guess at the structure, which DFT may not use (16 atoms): 10 s on 4 vCPUs (AMD EPYC).", "r²SCAN+rVV10 single point, 3 runs (16 atoms): from 47 s (4×4×4 k-mesh, light settings) to 78 s (25 k-points, spin-polarised) on 4 vCPUs (AMD EPYC), summing to 3.2 min.", "r²SCAN+rVV10 single point, 14 runs (spin-polarised): from 25 s (16 atoms, 4×4×4 k-mesh, light settings) to 37 min (32 atoms, 192 k-points) on 16 vCPUs (AMD EPYC), summing to 58 min.", "r²SCAN+rVV10 single point (32 atoms, 256 k-points, spin-polarised): 20 min on 32 vCPUs (Intel Xeon).", "r²SCAN+rVV10 relaxation, 4 runs (spin-polarised): from 2.0 min (16 atoms, 108 k-points, 5 steps) to 8.4 min (16 atoms, 432 k-points, 2 steps) on 16 vCPUs (AMD EPYC), summing to 24 min.", "r²SCAN+rVV10 single point with band energies (32 atoms, 192 k-points, bands at 79 k-points, spin-polarised): 44 min on 16 vCPUs (AMD EPYC).", "r²SCAN+rVV10 single point with density of states (32 atoms, 24 k-points, 192-point k-mesh for the density of states, spin-polarised): 7.8 min on 16 vCPUs (AMD EPYC).", "r²SCAN+rVV10+SOC single point with density of states (32 atoms, 24 k-points, 192-point k-mesh for the density of states): 2.0 h on 16 vCPUs (AMD EPYC).", "Together these used 79 vCPU-hours."]}}